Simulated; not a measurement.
{"fragment": "Al(CH3CH(CH2)CH3)2Cl", "formula": "AlC8H18Cl", "abbreviations": {"CH3CH(CH2)CH3": "isobutyl, C4H9"}, "face": "γ-TiAl(110)", "about": "Part of a network of reactions for the thermal atomic layer deposition of TiAl on itself. The slab was cut from the crystal at rev-vdW-DF2's lattice (a = 2.808, c = 4.064 Å), and is 8.4 Å thick, with its lowest 57% of atoms held and Al outermost. Its indices are those of the usual four-atom cell, whose a is √2 times that one. In rev-vdW-DF2 it had the lowest surface energy, by only 1 to 3%, of 8 endings of 5 low-index faces that aren't polar, each in its smallest cell, at chemical potentials midway between those of the film's equilibria with its two neighbouring solids. In rev-vdW-DF2's tests of this slab with Cl, CO and an adatom, a finer k-mesh than the energies' moved an energy of adsorption by up to 0.02 eV (1.3%), a wider cell (where the site was the same) by 0.02 eV (1.4%), and more held layers by 0.09 eV (6.0%), where the percentages are of those energies' mean size. The film is taken to be this form of the crystal, though it may grow in another, or be amorphous. The clean slab has no moment in rev-vdW-DF2, but r²SCAN+rVV10 has a magnetic state that is 5 meV an atom lower, which isn't used.", "method": "Plane-wave PAW DFT. rev-vdW-DF2 made the structures and vibrations, from starts that learned potentials proposed, and r²SCAN+rVV10, optB88-vdW and RPBE are single points on those structures. optB88-vdW is close kin to rev-vdW-DF2, so their agreement shows little, and RPBE has no dispersion, so it binds large fragments too weakly. A star marks what is adsorbed. Each fragment is alone in its cell on a clean face, where a film that grows is crowded and rough. Energies are electronic, with no zero-point energy unless they say so. The slab is Al64Ti48, with its lowest 64 atoms held, in a cell of 1.83 nm² by 27.5 Å, with a dipole correction. Its k-mesh is 2×2 shifted for structures and 2×2 shifted for energies, which are extrapolated from a Gaussian smearing of 0.2 eV. Each energy had a search for lower electronic states. rev-vdW-DF2's also tested for a magnet, and the other methods have spin only where it found one. Free molecules and solids were relaxed in rev-vdW-DF2 too, in cells and meshes of their own, and each method has one cutoff for them and the slab. Atoms count as bonded within 1.22 times the sum of their covalent radii plus 0.1 Å, and hollows of different stacking aren't told apart. Wavenumbers are with the slab held still, so by the reduced mass the stretch of a bond to one of its atoms is too low, by up to about half where that atom is much the lighter.", "search": "The learned potential PET-MAD relaxed 112 starts, which were made by docking it at random sites. It then tried 96 changes to the lowest. Another learned potential relaxed 144 more starts. DFT relaxed 4 of the proposed structures.", "known_errors": ["Against 9 binding energies of H, O and small molecules on Ru, Rh and Ir, derived from measurements, the mean absolute error was 0.33 eV (29% of the mean size) in rev-vdW-DF2, 0.49 (43%) in r²SCAN+rVV10, 0.33 (29%) in optB88-vdW and 0.29 (25%) in RPBE. In rev-vdW-DF2, all of them were too strong. RPBE's error is mostly that of NH₃ and two alkanes, which it binds too weakly or not at all. In rev-vdW-DF2, 7 differences between them of over 0.2 eV (0.61 on average) were 25% off, and 100% had the right sign. So rev-vdW-DF2 missed our pass mark (0.2 eV and 25%, with differences under 50% off and 85% right in sign). Trends between faces are barely tested. No measured case had a halogen, a precursor or a large ligand, or was on Mo or a compound.", "In all 26 whole reactions that were checked against tabulated enthalpies (of metal halides, carbonyls and RuO₄), all four methods put the way from the gaseous precursor to the film too far uphill, by a mean 1.6 to 1.9 eV a molecule (47% to 57% of the mean size). Their spread doesn't show this error, and how it's shared among the steps is unknown.", "A random 75 early fragments were searched again, about three times as hard and from another seed. In rev-vdW-DF2 that found a state over 0.1 eV lower (3% of a mean formation energy) in 6 of them, by at most 0.8 eV. The larger ones among them had had about 50 to 65 starts on PET-MAD, where later ones have 112."], "first_starts_that_became_something_else_on_PET-MAD": {"Al(CH3CH(CH2)CH3)Cl* + CH3CH(CH2)CH3*": 12}, "adsorption_energy_eV": {"reaction": "Al(CH3CH(CH2)CH3)2Cl(g) → Al(CH3CH(CH2)CH3)2Cl*", "rev-vdW-DF2": -1.53, "r²SCAN+rVV10": -1.67, "optB88-vdW": -1.57, "RPBE": -0.1, "range": "1.57 eV, 129% of their mean size (0.14 eV without RPBE)", "signs": "agree"}, "formation_energy_eV": {"reaction": "Al(solid) + 8 CH4(g) + HCl(g) → Al(CH3CH(CH2)CH3)2Cl* + 7.5 H2(g)", "rev-vdW-DF2": 2.48, "r²SCAN+rVV10": 2.95, "optB88-vdW": 2.2, "RPBE": 5.15, "range": "2.95 eV, 92% of their mean size (0.75 eV without RPBE)", "signs": "agree"}, "desorption": {"about": "Whole, by detailed balance with an ideal gas, assuming that every collision sticks with no barrier, on 15 sites a nm². It may react sooner. The adsorbate's atoms vibrate harmonically on a rigid slab, with imaginary modes and those under 50 cm⁻¹ raised to that, which understates the entropy of what is loosely bound.", "°C": [200, 300, 400], "rev-vdW-DF2_zero_point_change_on_adsorbing_eV": -0.01, "free_energy_of_adsorption_at_10_Pa_eV": {"rev-vdW-DF2": [-0.06, 0.24, 0.54], "r²SCAN+rVV10": [-0.2, 0.1, 0.4], "optB88-vdW": [-0.1, 0.2, 0.5]}, "log10_rate_constant_per_s": {"rev-vdW-DF2": [3.2, 5.9, 7.8], "r²SCAN+rVV10": [1.7, 4.6, 6.7], "optB88-vdW": [2.7, 5.5, 7.5], "range": [1.5, 1.3, 1.1]}, "unbound_at_this_structure_or_too_weakly_bound_for_a_rate_in": ["RPBE"]}, "in_rev-vdW-DF2": {"bonded": "Al to 3 Al and 1 Ti; C to 1 Al; Cl to 1 Al", "bonds_to_the_slab_Å": {"Al1–Al(s)": [2.66, 2.96, 3.05], "Al1–Ti(s)": [2.9], "C15–Al(s)": [2.29], "Cl28–Al(s)": [2.35]}, "own_bonds_Å": {"Al1–C2": 2.01, "C2–C5": 1.53, "C5–C7": 1.53, "C5–C11": 1.53, "Al1–C15": 2.17, "C15–C18": 1.55, "C18–C20": 1.53, "C18–C24": 1.53, "Al1–Cl28": 2.43}, "bader_charge_e": -0.98, "bader_charges_e": {"Al1": 1.52, "C2": -0.64, "C5": 0.07, "C7": 0.02, "C11": 0.01, "C15": -0.85, "C18": 0.08, "C20": 0.01, "C24": 0.03, "Cl28": -0.88}, "work_function_eV": {"clean": 4.27, "with_it": 4.26}, "d_band_centre_of_the_bonded_atoms_when_clean_eV": 1.13, "largest_move_of_a_slab_atom_Å": 0.18, "wavenumbers_cm-1": "37 44 48 58 75 80 89 97 112 122 149 188 191 202 211 240 241 247 272 278 313 343 378 383 404 412 480 523 606 636 805 807 890 900 929 930 938 941 990 1004 1049 1061 1139 1145 1154 1159 1174 1181 1288 1295 1303 1309 1342 1347 1360 1367 1375 1381 1424 1432 1434 1435 1444 1447 1448 1455 2794 2818 2852 2866 2898 2900 2907 2912 2916 2934 2957 2972 2981 2984 2986 2989 2995 3023", "structure_Å": "Al1 0.00 0.00 1.66; C2 -0.87 1.24 2.98; H3 -0.53 0.90 3.98; H4 -0.35 2.21 2.82; C5 -2.38 1.47 3.01; H6 -2.70 1.70 1.97; C7 -2.75 2.69 3.86; H8 -3.83 2.89 3.83; H9 -2.24 3.60 3.50; H10 -2.46 2.54 4.91; C11 -3.15 0.24 3.47; H12 -2.83 -0.06 4.49; H13 -2.98 -0.63 2.81; H14 -4.23 0.42 3.49; C15 -0.16 -2.01 2.47; H16 -0.75 -2.87 2.08; H17 -0.91 -1.58 3.16; C18 1.04 -2.58 3.28; H19 1.97 -2.39 2.72; C20 0.90 -4.10 3.47; H21 1.77 -4.51 4.00; H22 -0.01 -4.33 4.05; H23 0.82 -4.62 2.50; C24 1.16 -1.90 4.64; H25 0.26 -2.11 5.25; H26 1.26 -0.81 4.55; H27 2.03 -2.27 5.19; Cl28 2.22 0.61 2.43; Ti(s) -0.09 0.28 -1.23; Al(s) 2.27 1.14 0.14; Al(s) -2.46 -0.56 -0.05; Al(s) -0.15 -2.21 0.18"}, "doubts": ["Some of these results are doubtful; see the notes after them."], "notes_on_the_results": {"doubts": ["In DFT 1 of its 4 starts didn't stay whole, and the lowest of those became Al(CH3CH(CH2)CH3)Cl* + CH3CH(CH2)CH3*, so this minimum may be a high and short-lived one, whose energy is no guide to how strongly the face binds it."]}, "run_times": ["a search for a fragment's poses with the learned potential PET-MAD (140 atoms): 1,310 s on 16 vCPUs (Intel Xeon).", "relaxations with a learned potential, and not DFT (140 atoms): 69 s on one shared H100.", "rev-vdW-DF2 relaxation of a slab, 5 runs (112 to 140 atoms): 58 to 732 s each on 16 vCPUs (AMD EPYC, Intel Xeon).", "rev-vdW-DF2 single point on a slab, with a search for lower electronic states, 3 runs (112 to 140 atoms): 32 to 720 s each on 16 vCPUs (AMD EPYC).", "r²SCAN+rVV10 single point on a slab, with a search for lower electronic states, 2 runs (112 to 140 atoms): 96 to 219 s each on 16 vCPUs (AMD EPYC).", "optB88-vdW single point on a slab, with a search for lower electronic states, 2 runs (112 to 140 atoms): 53 to 73 s each on 16 vCPUs (AMD EPYC, Intel Xeon).", "RPBE single point on a slab, with a search for lower electronic states, 2 runs (112 to 140 atoms): 35 to 141 s each on 16 vCPUs (AMD EPYC, Intel Xeon).", "rev-vdW-DF2 force constants of an adsorbate by finite differences in the DFT code, 5 runs (140 atoms): 972 to 3,634 s each on 16 vCPUs (AMD EPYC, Intel Xeon)."]}